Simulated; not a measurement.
{"film": "Cu", "face": "Cu(111)", "precursor": "[Cu(iPr-amd)]2", "co_reactants": ["NH3"], "abbreviations": {"HiPr-amd": "N,N'-diisopropylacetamidine, C8H18N2", "iPr-amd": "N,N'-diisopropylacetamidinate, C8H17N2"}, "about": "A calculated cycle of thermal atomic layer deposition (ALD), in growth on one face of the film itself, so it says nothing of nucleation on another material. Its values are calculated, and use a measurement only where they say so. The precursor and the process may never have been tried, and volatility wasn't calculated. * marks an adsorbed species, (g) a gas and (s) a solid. Formulas show which atoms are joined, and no multiple bonds.", "caveat": "In rev-vdW-DF2's tests of this slab with Cl, CO and an adatom, a finer k-mesh than the energies' moved an energy of adsorption by up to 0.02 eV (1.4%), a wider cell (where the site was the same) by 0.03 eV (2.2%), and more held layers by 0.04 eV (3.0%), where the percentages are of those energies' mean size.", "series": ["Thermal ALD on Cu(111) with NH3, in which the metal's precursor changes", "Thermal ALD on Cu(111) from [Cu(iPr-amd)]2, in which the co-reactant changes", "Thermal ALD from [Cu(iPr-amd)]2 and NH3, in which the film or its face changes"], "conditions": "[Cu(iPr-amd)]2 at 10 Pa for 2 s, then NH3 at 100 Pa for 10 s, each followed by 5 s in vacuum. Single Cu(iPr-amd) units are in equilibrium with larger molecules, which are taken to land as such units with no barrier.", "method": {"slab": "The slab was cut from the crystal at rev-vdW-DF2's lattice (a = 3.608 Å), and is 6.2 Å thick, with its lowest 50% of atoms held.", "dft": "Plane-wave PAW DFT in our DFT code. Each adsorbed fragment and each step was calculated alone on a slab about 11 to 14 Å wide. Learned potentials proposed poses and paths, and rev-vdW-DF2 gave the structures and the adsorbates' harmonic vibrations. r²SCAN+rVV10, optB88-vdW and RPBE are single points on those. optB88-vdW is close kin to rev-vdW-DF2, so their agreement shows little. RPBE has no dispersion, and can leave a molecule unbound on those structures, which acts as a false barrier to its landing, so its kinetics means little for bulky precursors.", "network": "The steps were listed by rule: the loss of each ligand, the scissions of small fragments, chosen transfers of H and of ligands, and the ways to volatile products. A step outside that list may be faster. A metal complex or silane that any of our cycles doses is taken only in the pose in which it lands, even where a step makes it on the face. Some have a form that is lower by 0.2 to about 2 eV, so such a step can be far too slow. A larger ligand breaks down only by the one or two routes that a rough search with the learned potential PET-MAD found easiest, and takes H in one order. That choice matters: for one Ru precursor, adding other cycles' carbon fragments cut the growth 7 to 600 times, and the precursor's own deposition thousands of times.", "rates": "Harmonic transition-state theory, on the adsorbates' own modes less a saddle's lowest, with those under 50 cm⁻¹ raised to that, and ideal gases with their full entropy. There's no tunnelling, and equivalent paths count once. Diffusion and a molecule's landing in its adsorbed state are assumed to have no barrier. An atom joins or leaves a solid, with no barrier, as a bare adatom. On a flat face a lone one usually lies well above the solid, so the last ligand may leave more easily at a real step or island. A metal atom can also do so with one of the face's O, as at a kink, and in a further run with one halogen. Either can give etching, which may or may not be real. Where DFT's layers of a compound film's own elements, or of Al or Zn, gather into islands, atoms also pass straight between those and the solids, which can speed etching as well as growth, though a step's values are a lone adatom's. Other atoms first have to leave theirs.", "simulation": "Our own mean-field rate equations, with 15 sites a nm² and nothing fitted to measurements, ran from the clean face for up to 100 cycles. Residues can go on building up for thousands, so even a growth that isn't marked as still changing may later fall, or stop. By-products never return, one with a metal, Si or B but no C or H leaves no faster than its vapour pressure in that functional allows (where it isn't also a reactant, and the calculated solids and 100 Pa of O2 can make it up; RPBE's is often many powers of ten above the others', and can give false etching), and the face keeps its structure. In a cycle, residues stay on top and block the face, and a solid that their chemical potentials favour is only noted. The precursor was also run by itself, on the steps that all its cycles on this face share, and once more with its metal's carbides, nitrides, oxides and phosphides free to grow and one atomic layer of the film within reach. Any carbon of its own can also become graphite, with no barrier, in a third such run, and in no other. In those three its own O, and its N except on a nitride, are crowded as its other fragments are. No other solid has a surface of its own, so the model can miss the growth of an oxide that ends a real window. The cycles ended sooner only where they repeated exactly, or were very slow to integrate. Any others are marked as still changing if their deposit varied by over 5% plus 0.005 atoms a nm² in the last 30, unless they swing. A swing's mean can depend on the time steps. Bare foreign adatoms that are under 1e-20 a site name no solid, unless the face also holds islands of them, or bare carbon chains.", "crowding": "A fragment's binding weakens as in DFT's layers of it, or of one with the same two or more atoms other than H, and steeply beyond the densest, which a small cell can make too sharp for a large ligand. Any other, and NH3, is raised by the layer's spreading pressure times its van der Waals footprint, and if it's volatile by at most its binding. Any attraction in DFT's layers is left out, unless single atoms gather into islands. A gas with a calculated vapour pressure counts as volatile above 1e-4 Pa, a sharp switch that can itself start or stop the growth. Only this cycle's own layers lend their curves, so another cycle on this face may crowd the same fragment differently. A molecule that may lie on top of the layer takes almost no room, so one that evaporates slowly can pile up past a layer. A metal complex's saddle is raised as its reactants are, and any other by the mean of its two sides. There are no hydrogen bonds between unlike species, so NH3 and H2O are hindered too much. In 5678 of our rev-vdW-DF2 calculations of a fragment or a saddle in a layer of another, made after this rule was chosen, the mean rise was 0.52 eV, and 0.80 eV by this rule, whose mean error was 0.50 eV (77% of the rises' mean size). 40% of those layers were of O, CO, Cl or F, and 75% on pure metals. A full layer can jam, since a step's products need their whole size in it, which can give a false lack of growth. Growth can be very sensitive to those sizes: making one residue 7% smaller cut one cycle's a hundredfold, and giving fragments that differ only in H their own sizes, in place of one, moved some onsets by over 200 K, in several functionals alike. The model also assumes that H crowds only H, that bare metal atoms crowd only each other, that a co-reactant's own O, N, halogen, Si, B, Al or Zn species crowd only each other (but for O beside a halide or oxide precursor), and that all the rest crowd each other. In DFT's layers those groups do crowd each other. The assumption stands in for a real layer's defects and for reactions on top of it, so the groups' amounts can add up to more than a real face holds. One further run has a single group. Where a layer was calculated in two cells, and its lone fragment binds more strongly in the wider one than in the narrower, that gain is left out, as is any smaller repulsion."}, "checks_against_measurements": ["This model missed our pass mark against published processes (70% of each outcome right, and temperatures within 50 K, better than guessing their median and 75% in order). So did an earlier version, whose cases guided its changes. It ran at its own doses, on flat faces, and is fitted to no case, but wasn't built blind to any. Growth counted, self-limited or not, at any temperature that the paper tried, unless one foreign solid stayed favoured. The figures are rev-vdW-DF2's. Its new cases are too few for a pass. Of 6 processes that grew the metal, it grew it in 3, but all of those are just old cases with one more dose. In 6 that grew an oxide or a nitride, it grew no metal, but nothing else either. For 7 precursors, its temperatures of decomposition were a mean 219 K from the published ones (42% of the absolute temperature; +162 K with its sign), or 120 K (23%; +40 K) if their carbon can become graphite, against 85 K for guessing their median. Many of the published ones are only upper bounds, and one is disputed. On the old cases, which are no test of the changes, it grew the metal in 19 of the 24 that did (RPBE in 4, and rev-vdW-DF2 in 2 if every adsorbate crowds every other), and wrongly in 3 of the 11 that didn't. It was off by 78 K (16%; +58 K) in 18 lowest reported temperatures of growth, against 47 K for guessing, and by 267 K (50%; +255 K) in 8 of decomposition, or 126 K (24%; +37 K) with graphite, against 86 K. Temperatures outside 50 to 650 °C count as those ends, and without graphite 9 of the 15 precursors didn't decompose below 650 °C. Most of the processes that grew the metal burn the ligands of Ru, Rh or Ir, and none confirms the model's growth from a chloride, or of a silicide or an aluminide.", "The model also missed our pass mark on published processes for Co, Cu, Ni, Pt, W and four nitrides, with no silicide or aluminide among them. They were listed beforehand, but the model was then changed after runs on closely related cycles, and a few weren't calculated. In rev-vdW-DF2 it grew the metal in 13 of 15 that did (7 if every adsorbate crowds every other, and 4 in RPBE), though two of those were only a Cu precursor's own decomposition. The count stayed at 13 until more of nitrogen's steps were added, which made it 14, but that came after these results had been seen, so the gain is no test. It grew the metal in just 2 of 12 more that had been set aside as poorer tests. It grew a conducting nitride in 2 of 10 that did, and only from 450 °C. Of 28 that gave an oxide, another nitride or nothing, it wrongly grew the conductor in 11 (4 with that crowding), and nothing in 14. With O₂ or O₃ as the only co-reactant, all 12 processes of Co, Cu, Ni and W really gave oxides, but it gave the metal in 7. It was off by a mean 122 K (23% of the absolute temperature; +89 K with its sign) in 11 lowest reported temperatures of growth, most of all on the nitrides, against 79 K for guessing their median. In 11 temperatures of decomposition, many only bounds and none on Cu or Ni, it was off by 264 K (51%; +264 K), or 135 K (26%; +84 K) with graphite, against 66 K. Those figures count as 650 °C the 2 that didn't grow below that, and the 7 that didn't decompose (1 with graphite).", "Against the tabulated enthalpies of 26 whole reactions of 12 precursors (halides, carbonyls and RuO₄), for each molecule of precursor, the mean absolute error was 1.57 eV (47% of the mean size) in rev-vdW-DF2, 1.59 (47%) in r²SCAN+rVV10, 1.94 (57%) in optB88-vdW and 1.76 (52%) in RPBE. Every one was too far uphill in every method, so the methods' spread doesn't show this error. VASP repeated three of them in all but RPBE, and was a further 0.05 to 0.36 eV uphill (2% to 13% of the error). In rev-vdW-DF2, 93 differences between them of over 0.3 eV (5.1 on average) were 15% off, and 95% had the right sign. So rev-vdW-DF2 missed our pass mark (0.5 eV and 15%). For 3 that burn two precursors' ligands, the mean absolute error was 5.53 eV (8.9% of the mean size) in rev-vdW-DF2, 4.46 (7.1%) in r²SCAN+rVV10, 5.67 (9.1%) in optB88-vdW and 4.88 (7.8%) in RPBE. So rev-vdW-DF2 missed our pass mark (the same).", "Against 15 barriers of small molecules on Ru, Rh, Ir and NiAl, derived from measurements (three are those of functionals that match molecular beams, one of them RPBE), the mean absolute error was 0.41 eV (46% of the mean size) in rev-vdW-DF2, 0.50 (55%) in r²SCAN+rVV10, 0.35 (39%) in optB88-vdW and 0.16 (18%) in RPBE. On average rev-vdW-DF2 put the 7 from the gas 0.56 eV (77%) too low, the 5 splittings on the surface 0.29 eV (31%) too low and the 3 recombinations 0.28 eV (22%) too high. In rev-vdW-DF2, 29 differences between them of over 0.2 eV (0.87 on average) were 58% off, and 86% had the right sign. So rev-vdW-DF2 missed our pass mark (0.2 eV and 25%, with differences under 50% off and 85% right in sign). RPBE met it. Trends between faces are barely tested. No measured case had a halogen, a precursor or a large ligand, or was on Mo or a silicide.", "Against 9 binding energies of H, O and small molecules on Ru, Rh and Ir, derived from measurements, the mean absolute error was 0.33 eV (29% of the mean size) in rev-vdW-DF2, 0.49 (43%) in r²SCAN+rVV10, 0.33 (29%) in optB88-vdW and 0.29 (25%) in RPBE. In rev-vdW-DF2, all of them were too strong. RPBE's error is mostly that of NH₃ and two alkanes, which it binds too weakly or not at all. In rev-vdW-DF2, 7 differences between them of over 0.2 eV (0.61 on average) were 25% off, and 100% had the right sign. So rev-vdW-DF2 missed our pass mark (0.2 eV and 25%, with differences under 50% off and 85% right in sign). Trends between faces are barely tested. No measured case had a halogen, a precursor or a large ligand, or was on Mo or a compound."], "this_network": {"fragments": 74, "steps": {"with a saddle": 114, "with an estimated top": 1}, "layers": 12}, "how_steps_are_given": "Each functional's list is the reaction energy and the barrier (electronic, in eV), and log10 of the rate constant per second at 200, 300 and 400 °C. All are for the bare face, and count from reactants that lie apart, so crowding changes them. A rate is the constant times each reactant's coverage, and a landing's is for one site at its dose's pressure. The bonds and the prefactor are rev-vdW-DF2's, and the prefactor goes with the electronic barrier at 300 °C. The lists of fastest steps rank only scissions, chosen transfers and desorption, and not additions or most other reverse steps, which may be faster.", "cycle": {"simulation": "rev-vdW-DF2's at 50 °C", "outcome": "unlimited growth", "its last cycle's balance for each Cu atom, to two figures, without traces but with side reactions, which an endless supply of gas can make huge": "0.5 [Cu(iPr-amd)]2(g) → Cu(s) + 0.5 HiPr-amd(g) + 0.5 CH3CH(CH3)NC(CH3)NC(CH3)CH3(g)", "route": "One closed route along that cycle's net flows, for one unit of Cu. Others run beside it, so its net reaction needn't be the balance. On balance this route takes up no NH3.", "net": {"reaction": "1/2 [Cu(iPr-amd)]2(g) → Cu(s) + 1/2 HiPr-amd(g) + 1/2 CH3CH(CH3)NC(CH3)NC(CH3)CH3(g)", "electronic energy, and free energy at 200, 300 and 400 °C with each gas at 1 bar, in eV": {"rev-vdW-DF2": [-0.09, -0.66, -0.77, -0.88], "r²SCAN+rVV10": [-0.15, -0.72, -0.83, -0.95], "optB88-vdW": [-0.02, -0.59, -0.7, -0.81], "RPBE": [-0.32, -0.89, -1.0, -1.11]}, "agreement": "The functionals agree on the sign at 300 °C, where they differ by up to 0.30 eV, or 36% of its mean size.", "by_other_methods": {"about": "Enthalpy at 298 K, partly from measurement. The gases and the solid's free atoms are in each method, in Gaussians, with rev-vdW-DF2's vibrations. The atoms condense by their elements' measured enthalpies of sublimation (CRC Handbook, 2000), and a compound forms from its elements in rev-vdW-DF2. It has no spin–orbit coupling, whose lowering of a heavy atom would put deposition further downhill. No rate or simulation uses it. Against the tabulated enthalpies of 12 reductions of gaseous halides and oxides by H₂, the mean absolute error was 0.46 eV (20% of the mean size) in ωB97M-V, 0.55 (23%) in ωB97M(2) and 0.35 (15%) in CCSD(T). So ωB97M-V missed our pass mark (0.5 eV and 15%). On the 26 reactions by which the slabs' methods were checked, the mean absolute error was 0.72 eV (21% of the mean size) in ωB97M-V, 0.85 (25%) in ωB97M(2) and 0.32 (9.4%) in CCSD(T). On the 3 that burn ligands, the mean absolute error was 1.68 eV (2.7% of the mean size) in ωB97M-V, 1.68 (2.7%) in ωB97M(2) and 0.32 (2.1%) in CCSD(T) (on the 1 that gave a value). No scored case had Rh or Ir.", "enthalpy_at_25_°C_eV": {"ωB97M-V": -0.06, "ωB97M(2)": 0.32}}}, "doses": [{"dose": "[Cu(iPr-amd)]2", "sum": "1/2 [Cu(iPr-amd)]2(g) → Cu(s) + 1/2 HiPr-amd(g) + 1/2 CH3CH(CH3)NC(CH3)NC(CH3)CH3(g)", "steps": [{"step": "[Cu(iPr-amd)]2(g) → 2 Cu(iPr-amd)*", "times": "1/2", "rev-vdW-DF2": [-1.48, 0.0, 3.6, 3.6, 3.5], "r²SCAN+rVV10": [-2.2, 0.0, 3.6, 3.6, 3.5], "optB88-vdW": [-1.76, 0.0, 3.6, 3.6, 3.5], "RPBE": [1.19, 1.19, -14.8, -12.5, -10.8]}, {"step": "Cu(iPr-amd)* → Cu* + iPr-amd*", "rev-vdW-DF2": [0.18, 0.39, 8.2, 8.9, 9.4], "r²SCAN+rVV10": [0.2, 0.37, 8.4, 9.0, 9.5], "optB88-vdW": [0.2, 0.4, 8.0, 8.8, 9.3], "RPBE": [0.36, 0.73, 4.5, 5.8, 6.8], "bonds_at_the_saddle": "Cu–N 3.59 Å", "log10_prefactor": 12.3}, {"step": "iPr-amd* → CH3CH(CH3)NC(CH3)NC(CH3)CH3* + H*", "times": "1/2", "rev-vdW-DF2": [0.65, 1.07, 3.3, 5.0, 6.3], "r²SCAN+rVV10": [0.49, 1.08, 3.2, 5.0, 6.2], "optB88-vdW": [0.74, 1.12, 2.8, 4.6, 5.9], "RPBE": [0.98, 1.2, 2.0, 3.9, 5.3], "bonds_at_the_saddle": "C–H 1.86 Å", "log10_prefactor": 14.5}, {"step": "iPr-amd* + H* → HiPr-amd*", "times": "1/2", "rev-vdW-DF2": [-0.19, 0.75, 5.6, 7.0, 8.0], "r²SCAN+rVV10": [0.04, 0.89, 4.2, 5.8, 7.0], "optB88-vdW": [-0.23, 0.8, 5.2, 6.6, 7.7], "RPBE": [-0.55, 0.78, 5.4, 6.8, 7.8], "bonds_at_the_saddle": "N–H 1.54 Å", "log10_prefactor": 13.6}, {"step": "HiPr-amd* → HiPr-amd(g)", "times": "1/2", "rev-vdW-DF2": [1.07, 1.07, 7.7, 9.5, 10.8], "r²SCAN+rVV10": [1.36, 1.36, 4.6, 6.9, 8.6], "optB88-vdW": [1.24, 1.24, 5.8, 8.0, 9.5], "RPBE": [-0.47, 0.0, 13.0, 13.1, 13.1], "log10_prefactor": 18.9}, {"step": "CH3CH(CH3)NC(CH3)NC(CH3)CH3* → CH3CH(CH3)NC(CH3)NC(CH3)CH3(g)", "times": "1/2", "rev-vdW-DF2": [1.03, 1.03, 9.4, 11.2, 12.4], "r²SCAN+rVV10": [1.54, 1.54, 3.9, 6.7, 8.6], "optB88-vdW": [1.11, 1.11, 8.5, 10.5, 11.8], "RPBE": [-1.11, 0.0, 13.0, 13.1, 13.1], "log10_prefactor": 20.2}, {"step": "Cu* → Cu(s)", "reaction_energy_eV": {"rev-vdW-DF2": -0.81, "r²SCAN+rVV10": -0.97, "optB88-vdW": -0.76, "RPBE": -0.7}}]}]}, "competing_reactions": {"fastest_steps_of_each_reactant_and_ligand": {"Cu(iPr-amd)*": [{"step": "Cu(iPr-amd)* → Cu* + iPr-amd*", "values": "as above"}, {"step": "Cu(iPr-amd)* → Cu(CH3CH(CH3)NC(CH3)NC(CH3)CH3)* + H*", "rev-vdW-DF2": [-0.06, 0.79, 6.9, 8.1, 8.9], "r²SCAN+rVV10": [-0.04, 0.82, 6.5, 7.8, 8.6], "optB88-vdW": [-0.01, 0.83, 6.4, 7.6, 8.5], "RPBE": [-0.53, 0.73, 7.5, 8.6, 9.3], "bonds_at_the_saddle": "C–H 1.62 Å", "log10_prefactor": 15.0}, {"step": "Cu(iPr-amd)* + H* → Cu* + HiPr-amd*", "note": "Its top is the highest of several saddles.", "rev-vdW-DF2": [-0.01, 0.77, 5.3, 6.7, 7.6], "r²SCAN+rVV10": [0.24, 0.88, 4.1, 5.6, 6.8], "optB88-vdW": [-0.03, 0.81, 4.8, 6.3, 7.3], "RPBE": [-0.19, 0.99, 2.9, 4.7, 6.0], "bonds_at_the_saddle": "Cu–N 1.99 Å, N–H 1.62 Å", "log10_prefactor": 13.4}, {"step": "Cu(iPr-amd)* → Cu(iPr-amd)(g)", "rev-vdW-DF2": [2.94, 2.94, -11.4, -6.1, -2.4], "r²SCAN+rVV10": [3.56, 3.56, -18.1, -11.6, -7.1], "optB88-vdW": [3.12, 3.12, -13.3, -7.7, -3.8], "RPBE": [1.17, 1.17, 7.4, 9.4, 10.8], "log10_prefactor": 19.7}], "NH3*": [{"step": "NH3* → NH3(g)", "rev-vdW-DF2": [0.68, 0.68, 8.7, 9.7, 10.4], "r²SCAN+rVV10": [0.82, 0.82, 7.1, 8.4, 9.3], "optB88-vdW": [0.68, 0.68, 8.6, 9.6, 10.3], "RPBE": [0.22, 0.22, 13.0, 13.1, 13.1], "log10_prefactor": 15.6}, {"step": "NH3* + N* → NH2* + NH*", "rev-vdW-DF2": [-0.7, 0.43, 8.9, 9.4, 9.7], "r²SCAN+rVV10": [-0.82, 0.46, 8.5, 9.1, 9.5], "optB88-vdW": [-0.7, 0.44, 8.8, 9.3, 9.7], "RPBE": [-0.56, 0.49, 8.2, 8.8, 9.3], "bonds_at_the_saddle": "N–H 1.20 Å, N–H 1.45 Å", "log10_prefactor": 13.2}, {"step": "NH3* + NH* → 2 NH2*", "rev-vdW-DF2": [0.13, 0.75, 5.5, 6.6, 7.4], "r²SCAN+rVV10": [0.07, 0.78, 5.3, 6.4, 7.3], "optB88-vdW": [0.12, 0.77, 5.4, 6.5, 7.3], "RPBE": [0.19, 0.79, 5.1, 6.3, 7.1], "bonds_at_the_saddle": "N–H 1.21 Å, N–H 1.40 Å", "log10_prefactor": 13.3}, {"step": "NH3* → NH2* + H*", "rev-vdW-DF2": [0.54, 1.65, -2.7, -0.1, 1.8], "r²SCAN+rVV10": [0.36, 1.64, -2.7, 0.0, 1.9], "optB88-vdW": [0.57, 1.69, -3.2, -0.4, 1.5], "RPBE": [0.71, 1.77, -4.1, -1.2, 0.9], "bonds_at_the_saddle": "N–H 1.67 Å", "log10_prefactor": 14.4}], "iPr-amd*": [{"step": "iPr-amd* + NH3* → HiPr-amd* + NH2*", "rev-vdW-DF2": [0.36, 0.81, 3.9, 5.2, 6.1], "r²SCAN+rVV10": [0.4, 0.87, 3.3, 4.7, 5.7], "optB88-vdW": [0.34, 0.79, 4.2, 5.4, 6.3], "RPBE": [0.16, 0.92, 2.7, 4.2, 5.3], "bonds_at_the_saddle": "N–H 1.51 Å, N–H 1.15 Å", "log10_prefactor": 12.3}, {"step": "iPr-amd* → CH3CH(CH3)NC(CH3)NC(CH3)CH3* + H*", "values": "as above"}]}, "the_precursor_alone": {"about": "One dose and purge of the precursor on the clean face at 400 °C, in rev-vdW-DF2's simulation.", "gases_given_off_less_taken_up_per_nm2": {"CH3CH(CH3)NC(CH3)NC(CH3)CH3(g)": 18000, "[Cu(iPr-amd)]2(g)": -10000, "H2(g)": 7600, "HiPr-amd(g)": 2800, "CH3CN(g)": 0.072, "CH3CCH(g)": 0.026, "CH4(g)": 0.018}, "left_on_each_nm2": {}, "one_of_its_routes": "[Cu(iPr-amd)]2(g) → 2 Cu(s) + 2 CH3CH(CH3)NC(CH3)NC(CH3)CH3(g) + H2(g)", "steps": [{"step": "[Cu(iPr-amd)]2(g) → 2 Cu(iPr-amd)*", "values": "as above"}, {"step": "Cu(iPr-amd)* → Cu* + iPr-amd*", "times": "2", "values": "as above"}, {"step": "iPr-amd* → CH3CH(CH3)NC(CH3)NC(CH3)CH3* + H*", "times": "2", "values": "as above"}, {"step": "CH3CH(CH3)NC(CH3)NC(CH3)CH3* → CH3CH(CH3)NC(CH3)NC(CH3)CH3(g)", "times": "2", "values": "as above"}, {"step": "2 H* → H2*", "rev-vdW-DF2": [0.37, 0.91, 4.5, 6.2, 7.4], "r²SCAN+rVV10": [0.67, 1.01, 3.6, 5.4, 6.7], "optB88-vdW": [0.27, 0.94, 4.3, 6.0, 7.2], "RPBE": [0.19, 0.94, 4.3, 6.0, 7.2], "bonds_at_the_saddle": "H–H 1.00 Å", "log10_prefactor": 14.2}, {"step": "H2* → H2(g)", "rev-vdW-DF2": [0.04, 0.04, 11.2, 11.1, 11.0], "r²SCAN+rVV10": [0.05, 0.05, 11.1, 11.1, 11.0], "optB88-vdW": [0.05, 0.05, 11.1, 11.0, 11.0], "RPBE": [-0.02, 0.0, 11.9, 11.6, 11.5], "log10_prefactor": 11.4}, {"step": "Cu* → Cu(s)", "times": "2", "values": "as above"}]}, "by_thermodynamics": {"about": "Each reactant's most favourable overall reaction by itself or with the film, whatever its rate, among the calculated solids and this network's gases, by rev-vdW-DF2's free energy at 300 °C.", "[Cu(iPr-amd)]2": {"reaction": "[Cu(iPr-amd)]2(g) → 2 Cu(s) + 15/2 C(s) + 2 N2(g) + 17/2 CH4(g)", "electronic energy, and free energy at 200, 300 and 400 °C with each gas at 1 bar, in eV": {"rev-vdW-DF2": [-4.0, -11.11, -12.42, -13.7], "r²SCAN+rVV10": [-4.18, -11.29, -12.59, -13.87], "optB88-vdW": [-4.13, -11.24, -12.54, -13.82], "RPBE": [-5.37, -12.48, -13.78, -15.06]}, "agreement": "The functionals agree on the sign at 300 °C, where they differ by up to 1.36 eV, or 11% of its mean size."}, "NH3": {"reaction": "NH3(g) → 3/2 H2(g) + 1/2 N2(g)", "electronic energy, and free energy at 200, 300 and 400 °C with each gas at 1 bar, in eV": {"rev-vdW-DF2": [0.84, -0.01, -0.12, -0.24], "r²SCAN+rVV10": [0.99, 0.14, 0.03, -0.09], "optB88-vdW": [0.77, -0.08, -0.19, -0.31], "RPBE": [0.8, -0.05, -0.16, -0.28]}, "agreement": "The functionals disagree on the sign at 300 °C, where they differ by up to 0.22 eV, or 176% of its mean size."}}, "decomposition_in_the_gas": {"method": "Single points in Gaussian bases in our DFT code, on PBE0-D3(BJ) structures, for the single steps that a search with the learned potential OrbMol-v2 found likeliest. Saddles have transition-state theory's rates, and bonds that break without one a ceiling, from rejoining at every collision. The rates are for 10 Pa of the vapour in 100 Pa of N2, and are forward ones alone, so less is lost where the products rejoin. Surfaces, chains and routes of several steps aren't counted, and can be far faster. Against 5 measured rates of silanes' and aluminium alkyls' eliminations at high pressure, the rates were off by a mean factor of 18.1 in ωB97M-V, 19.8 in PBE0-D3(BJ) and 86.0 in r²SCAN-D4. As free-energy barriers, in ωB97M-V, 8 differences between them of over 0.2 eV (0.68 on average) were 29% off, and 100% had the right sign. So ωB97M-V missed our pass mark (tenfold, with differences under 50% off and 85% right in sign). No transition metal's rate was checked, nor the slowing at low pressure. These rates aren't in the simulation.", "[Cu(iPr-amd)]2": {"fastest_at_400_°C": "Cu(iPr-amd) → CuH + CH3CH(CH3)NC(CH3)NC(CH3)CH3", "doubts": ["These are the rates of the route through single Cu(iPr-amd) alone, and neither the vapour's rate nor a ceiling on it: at 300 °C it's mostly oligomers, which may decompose far faster by themselves."], "log10 of the calculated channels' forward rate per second at 200, 300 and 400 °C": {"ωB97M-V": [-9.6, -4.2, -0.9], "PBE0-D3(BJ)": [-11.1, -5.0, -1.5], "r²SCAN-D4": [-12.3, -6.6, -3.1], "ωB97M(2)": [-13.4, -6.9, -2.8]}, "notes_on_the_results": {"doubts": ["The splitting of Cu2(iPr-amd)2 isn't counted as decomposition. In ωB97M-V, under 0.1% of the formula units in 10 Pa are single Cu(iPr-amd) at 100 °C, and under 0.1% at 400 °C. The total lacks their reactions with each other, and the oligomers' own channels."]}}, "NH3": {"fastest_at_400_°C": "NH3 → NH2 + H", "log10 of a ceiling on the calculated channels' forward rate per second at 200, 300 and 400 °C": {"ωB97M-V": [-38.2, -29.6, -23.6], "PBE0-D3(BJ)": [-36.8, -28.6, -22.7], "r²SCAN-D4": [-36.3, -28.1, -22.3], "ωB97M(2)": [-38.4, -29.8, -23.8], "CCSD(T)": [-37.9, -29.4, -23.5]}}}}, "simulated_growth": {"about": "Simulated every 25 °C. Growth is the metal's atoms a nm² in the last cycle, and counts from 0.15. It's unlimited, as in chemical vapour deposition, if it's over 30 or if a dose of the precursor by itself still deposits over a quarter as much after 200 to 1,900 s of it, on the shared steps, which lack any traps or routes that this cycle's add. That deposit may then still be changing, by tenfold or more. What one reactant deposits otherwise is named at about that share, and etching is a net loss of the metal. Such rates assume an endless supply of gas. Self-limited growth needn't be saturated, since the cycle may clear the residues that stop a reactant by itself. A window is where growth is self-limited, the metal's share of the deposit is within 9 at.% of the film's, the precursor doesn't go on depositing with its residues, and no foreign solid is named. One is named only if it's favoured at the end of every dose (in unlimited growth, of the precursor's), among the elements and the incomplete set of compounds, nearly all binary, that were calculated. The face also has to hold over one atom a nm² of each of its foreign elements, even if only in whole ligands, so a solid may be favoured within a window too. Of several, the one that gains most for each of its atoms is named, though another may be more stable. All four functionals put every checked deposition from a halide, a carbonyl or RuO4 too far uphill, by about half of its enthalpy's mean size, so a lack of growth, or etching, may be false even where they agree.", "doubt": "As the precursor lands, a ligand already lets go of much of its hold on the metal, so its binding includes that, and its first barriers aren't those of the whole molecule. Whether a search finds such a form is partly chance, and can make similar precursors' binding differ by over 2 eV. The precursor's carbon has no sink in the model's main runs, so any that stays shuts the face, and limits the growth by assumption. A lack of deposition by the precursor alone, or a window's upper end, is therefore no sign that it's stable. In the other limit, if its carbon can also become graphite with no barrier, which may be too easy, the precursor alone first goes on depositing at 50 °C in rev-vdW-DF2. Only bare C atoms and chains become graphite, so any other fragments can jam the face, and delay that by over 100 K.", "rev-vdW-DF2": {"outcomes": {"50 to 300 °C": "unlimited growth", "325 to 650 °C": "unlimited growth, with solid C favoured"}, "°C": [100, 150, 200, 250, 300, 350, 400], "Cu in a cycle": [7.7, 64, 250, 1200, 4300, 12000, 21000], "Cu from the precursor alone, with no sink for its carbon": [5.0, 32, 250, 1200, 4300, 12000, 21000], "Cu from the precursor alone, if its residues can form solids, and its carbon graphite, with no barrier": [5.0, 32, 250, 1200, 4300, 12000, 21000], "still_changing_in_the_last_cycle": "75 °C", "C left in broken ligands by its first dose": [4.0, 13, 1.1, 0.5, 0.12, 0.018, 0.015]}, "r²SCAN+rVV10": {"outcomes": {"50 to 275 °C": "unlimited growth", "300 to 650 °C": "unlimited growth, with solid C favoured"}, "°C": [100, 150, 200, 250, 300, 350, 400], "Cu in a cycle": [5.2, 510, 5900, 30000, 110000, 210000, 200000], "Cu from the precursor alone, with no sink for its carbon": [5.7, 550, 5900, 31000, 110000, 210000, 200000], "Cu from the precursor alone, if its residues can form solids, and its carbon graphite, with no barrier": [5.7, 550, 5900, 31000, 110000, 210000, 200000], "C left in broken ligands by its first dose": [11, 10, 10, 10, 4.0, 2.3, 2.2]}, "optB88-vdW": {"outcomes": {"50 to 350 °C": "unlimited growth", "375 to 650 °C": "unlimited growth, with solid C favoured"}, "°C": [100, 150, 200, 250, 300, 350, 400], "Cu in a cycle": [13, 110, 440, 2200, 8400, 24000, 55000], "Cu from the precursor alone, with no sink for its carbon": [11, 61, 430, 2200, 8400, 24000, 55000], "Cu from the precursor alone, if its residues can form solids, and its carbon graphite, with no barrier": [11, 61, 430, 2200, 8400, 24000, 55000], "C left in broken ligands by its first dose": [2.7, 9.6, 1.2, 0.52, 0.43, 0.065, 0.022]}, "RPBE": {"outcomes": {"50 to 300 °C": "no growth of Cu", "325 to 625 °C": "no growth of Cu, with solid C favoured", "650 °C": "unlimited growth, with solid C favoured"}, "°C": [100, 150, 200, 250, 300, 350, 400], "Cu in a cycle": [0, 0, 0, 0, 0, 0, 0], "Cu from the precursor alone, with no sink for its carbon": [0, 0, 0, 0, 0, 0, 0], "Cu from the precursor alone, if its residues can form solids, and its carbon graphite, with no barrier": [0, 0, 0, 0, 0, 0, 0], "C left in broken ligands by its first dose": [0, 0, 0, 0, 0.013, 0.092, 0.44], "at_400_°C_where_the_cycles_give_no_growth": {"left_on_each_nm2": {"Cu(CH3CH(CH3)NC(CH3)NC(CH3)CH3)*": 0.63}, "most_limiting_step": "The face is still slowly filling with C and N, of which the doses remove less than they bring."}}, "rev-vdW-DF2, if every adsorbate crowds every other": {"50 °C": "no growth of Cu", "75 to 325 °C": "unlimited growth", "350 to 650 °C": "unlimited growth, with solid C favoured"}}, "one_simulated_cycle": {"about": "Cycle 100 of rev-vdW-DF2's simulation at 50 °C, on each nm². Only the largest amounts are given.", "doses": [{"dose": "[Cu(iPr-amd)]2", "gases_given_off_less_taken_up": {"[Cu(iPr-amd)]2(g)": -0.41, "CH3CH(CH3)NC(CH3)NC(CH3)CH3(g)": 0.38, "HiPr-amd(g)": 0.26}, "left_after_its_purge": {"CH3CH(CH3)NC(CH3)NC(CH2)CH3*": 0.57, "CH3CH(CH3)NC(CH3)NC(CH2)CH2*": 0.24, "iPr-amd*": 0.24, "Cu(CH3CH(CH3)NC(CH3)NC(CH3)CH3)*": 0.18, "NH*": 0.085}}, {"dose": "NH3", "gases_given_off_less_taken_up": {"HiPr-amd(g)": 0.14, "CH3CH(CH3)NC(CH3)NC(CH3)CH3(g)": 0.029}, "left_after_its_purge": {"CH3CH(CH3)NC(CH3)NC(CH2)CH3*": 0.63, "CH3CH(CH3)NC(CH3)NC(CH2)CH2*": 0.24, "Cu(CH3CH(CH3)NC(CH3)NC(CH3)CH3)*": 0.18, "NH*": 0.086}}]}, "simulated_window_up_to_400_°C": {"rev-vdW-DF2": "none", "r²SCAN+rVV10": "none", "optB88-vdW": "none", "RPBE": "none", "agreement": "No functional has one.", "rev-vdW-DF2, if every adsorbate crowds every other": "none"}}